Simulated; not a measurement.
{"formula": "CsLiMo3O10", "space_group": "Pnma", "property": "orbital make-up of the electronic states", "method": {"name": "r²SCAN, with Löwdin's projections of the states", "program": "our DFT code", "known_error": "In our tests on 61 crystals, our DFT code and VASP agreed within 0.05 eV on a centre and 1 point on a share nine times in ten, but another choice of orbitals often changes a share by 10 to 60% of itself, and typically moves a centre by 0.1 eV, or by 0.3 for an early metal's d and 0.7 for a metal's p."}, "notes": ["Our DFT code projects the states on free atoms' orbitals, made orthogonal by Löwdin's method, and our own script averages over energy, so counts and shares are approximate.", "A shell's centre is the mean energy of the middle 80% of its filled states, over all its element's atoms, and its marks are the means around their 10% and 90% points. Its count includes its share of the bonds, so a formally empty shell has one too.", "What a shell has below the lowest energy that is counted, as in the 2s bands of N, O and F, is left out, so its count can be short.", "Energies are from the valence-band top, and states are counted down to −12 eV, or −17 for Cs 5p. A shell may have gaps between its marks, so its centre is a mean and needn't be a level. Weight in a distant band can pull a mark far out, and the centre too.", "The shares of the highest filled and the lowest empty state are means over any states that are degenerate with them. Those within 0.3 eV can differ, since a flatter band nearby can outweigh that state.", "The rest of the states lies in shells that aren't named, such as most elements' outer s, or in no orbital, as between the atoms. Most metals' empty p shells aren't projected on, so their neighbours' counts and shares take in part of that weight.", "The empty d shell of Cs isn't projected on, so the other atoms' shares take in part of that weight.", "These states are calculated without spin–orbit coupling, which would split Cs 5p.", "The remaining notes are on the crystal's structure and ground state.", "In a wide-gap oxide of Ti, V, Nb, Ta, Mo or W, the gap in r²SCAN is typically 0 to 15% below the measured edge of absorption, by our tests."], "values": {"filled_shells": {"Cs 5p": {"electrons_per_atom": 6.0, "centre_eV": -5.43, "lower_mark_eV": -5.7, "upper_mark_eV": -4.1}, "Mo 4d": {"electrons_per_atom": 3.4, "centre_eV": -3.76, "lower_mark_eV": -5.4, "upper_mark_eV": -2.3}, "O 2p": {"electrons_per_atom": 4.8, "centre_eV": -2.1, "lower_mark_eV": -4.7, "upper_mark_eV": -0.5}}, "shares_within_0.3_eV_of_the_valence_band_top_percent": {"O 2p": 97, "Mo 4d": 1, "the rest": 2}, "shares_within_0.3_eV_of_the_conduction_band_bottom_percent": {"Mo 4d": 63, "O 2p": 32, "the rest": 5}, "shares_of_the_highest_filled_state_percent": {"O 2p": 97, "Mo 4d": 1, "the rest": 2}, "shares_of_the_lowest_empty_state_percent": {"Mo 4d": 67, "O 2p": 27, "the rest": 6}}, "structure": {"cell": {"a": 8.76, "b": 7.558, "c": 14.004}, "sites": [["Cs", "4c", 0.0937, 0.25, 0.1022], ["Li", "4c", 0.0593, 0.25, 0.8456], ["Mo", "4c", 0.1722, 0.25, 0.5983], ["Mo", "8d", 0.1339, 0.5001, 0.4023], ["O", "4c", 0.137, 0.25, 0.4353], ["O", "4c", 0.1465, 0.25, 0.7195], ["O", "4c", 0.3688, 0.25, 0.5823], ["O", "4c", 0.4177, 0.25, 0.9173], ["O", "8d", 0.0952, 0.0281, 0.2844], ["O", "8d", 0.1144, 0.0145, 0.5632], ["O", "8d", 0.173, 0.0471, 0.9068]], "relaxed_in": "r²SCAN", "starting_structure": "a measured one from the Crystallography Open Database"}, "ground_state": {"method": "r²SCAN", "program": "our DFT code", "energy_above_hull_meV_per_atom": 1, "magnetic_order": "none"}, "notes_on_the_results": {"notes": ["The highest energy at which Cs 5p holds most of the states is −5.34 eV, with no empty range between that and the next filled states."]}, "run_times": {"this_property": ["Our DFT code, r²SCAN single point with density of states (60 atoms, 36 k-points, 224-point k-mesh for the density of states): 3.4 min on 16 vCPUs (AMD EPYC)."]}}